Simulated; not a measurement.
{"material": "amorphous Si₇₁Ba₁₉P₁₀ oxide", "nominal_atomic_percent": {"Ba": 6.64, "O": 65.03, "P": 3.5, "Si": 24.83}, "how_its_cells_were_made": "The learned potential PET-MAD-S 1.6 cooled 6 melts of about 101 atoms (starting temperature 3800 to 4500 K) at 83 to 99 K/ps, with its pressure corrected to DFT's, to 45% of their starting temperature, and then to 300 K in a few ps. VASP, in r²SCAN+rVV10 without spin, then relaxed each glass's atoms and volume at 0 K. Springs kept the hot anions from pairing. So fast a quench leaves more disorder than a real glass has, and the composition may really crystallise or unmix.", "cell": "Number 3 of 6. One cell's values scatter about the glass's.", "atoms_in_the_cell": {"Ba": 7, "O": 64, "P": 2, "Si": 26}, "structure": {"method": "A learned potential's quench, last relaxed in r²SCAN+rVV10 by our DFT code.", "cubic_cell_side_angstrom": 11.481, "positions_angstrom": {"Ba": [[4.81, 2.02, 7.88], [0.77, 3.07, 9.01], [7.18, 9.62, 5.78], [0.33, 3.93, 4.75], [4.93, 9.32, 2.07], [9.17, 4.97, 1.93], [3.48, 5.59, 3.52]], "O": [[10.49, 7.81, 8.86], [9.55, 0.58, 0.28], [5.1, 0.59, 10.29], [8.13, 8.03, 9.85], [8.35, 3.21, 9.38], [11.0, 9.85, 6.25], [7.39, 4.95, 11.04], [2.01, 1.02, 2.94], [7.09, 11.12, 0.44], [0.02, 4.07, 0.1], [3.87, 11.27, 1.02], [9.43, 5.38, 4.46], [8.31, 1.67, 7.26], [9.63, 6.23, 6.95], [9.41, 11.21, 4.71], [1.0, 6.37, 0.29], [1.0, 1.04, 5.34], [4.75, 5.71, 9.59], [0.42, 11.4, 10.67], [5.7, 7.9, 10.71], [9.74, 10.06, 10.08], [0.31, 10.49, 3.8], [6.04, 0.68, 5.64], [7.29, 6.52, 6.0], [7.2, 8.92, 3.3], [5.08, 5.51, 7.05], [9.73, 8.74, 4.1], [1.88, 5.67, 5.69], [1.1, 7.94, 6.73], [1.27, 8.97, 11.28], [2.69, 7.74, 1.91], [7.27, 5.49, 8.49], [7.48, 0.83, 9.55], [3.61, 0.77, 5.79], [4.72, 10.34, 4.49], [8.94, 7.31, 1.93], [10.88, 1.41, 3.3], [9.68, 5.38, 9.49], [0.44, 5.73, 8.03], [8.65, 9.48, 7.73], [5.09, 5.9, 0.7], [0.83, 9.74, 8.7], [2.04, 10.39, 6.51], [1.26, 4.78, 2.22], [9.1, 9.96, 1.82], [5.1, 3.5, 11.29], [2.89, 6.6, 7.99], [6.14, 7.81, 8.03], [3.01, 1.86, 10.91], [8.08, 4.12, 6.34], [8.34, 0.89, 2.54], [10.06, 1.16, 9.29], [3.2, 7.37, 10.87], [2.53, 4.39, 0.03], [10.5, 3.08, 6.81], [6.36, 10.01, 9.51], [6.69, 4.23, 1.99], [4.6, 1.21, 3.59], [2.14, 1.32, 7.78], [2.84, 10.79, 10.07], [3.62, 2.86, 1.84], [8.92, 2.31, 4.73], [3.26, 3.94, 8.28], [2.88, 3.2, 4.27]], "P": [[4.81, 0.31, 4.86], [1.13, 4.86, 0.72]], "Si": [[6.61, 8.42, 9.49], [8.17, 4.8, 9.62], [10.31, 0.02, 10.45], [9.34, 1.07, 3.81], [10.41, 6.3, 8.34], [8.6, 1.72, 8.85], [0.73, 0.58, 3.8], [3.91, 5.38, 8.23], [1.59, 6.45, 7.03], [6.53, 11.34, 10.39], [10.52, 9.98, 4.72], [6.45, 6.32, 7.39], [2.12, 0.52, 6.44], [8.5, 11.33, 1.29], [8.68, 8.62, 2.74], [6.12, 4.58, 0.58], [3.24, 2.09, 3.21], [2.03, 7.68, 0.47], [3.58, 3.14, 0.26], [9.03, 2.79, 6.3], [1.36, 10.15, 10.17], [8.66, 5.57, 5.81], [9.28, 8.9, 9.03], [0.85, 9.47, 7.1], [4.63, 6.69, 10.84], [3.65, 0.32, 11.06]]}}, "density": {"method": "The volume that VASP's r²SCAN+rVV10 gave after the learned potential's quench.", "known_error": "It was 4% from the measured density (root mean square) in 45 oxide glasses and dense films.", "g_per_cm3": 3.05}, "thermal_conductivity": {"method": "Calculated by the harmonic theory of Allen and Feldman, in r²SCAN+rVV10 without spin, by our plane-wave PAW DFT code. That relaxed the cell's atoms again at its volume, to 0.003 eV/Å, and found its force constants by perturbation theory, at 500 eV and Γ. They were interpolated to 4×4×4 wavevectors, with the long-ranged forces of the Born charges. A mode's diffusivity sums its couplings to the others by the heat flux, and we gave that sum's delta function a Gaussian's standard deviation of 1.4 meV, which is four spacings of the lower half of the modes. The modes have Bose–Einstein statistics, and the structure is frozen at every temperature. Anharmonicity, the long free paths of sound waves, any electrons' heat and a film's interfaces are left out.", "known_error": "It usually reads low, and it failed its check on films. For about 55 bulk oxide glasses at room temperature, it gave a median 0.8 of the measured value, and 0.65 to 1.1 for eight in ten. About a quarter of those were measured as diffusivities, which we multiplied by our own heat capacities. For 19 oxide and nitride films the median was 0.8 too, but that range was 0.5 to 1.6, and it predicted the changes between one laboratory's films no better than assuming none. In–Zn and In–Ga–Zn oxides read 0.45 to 0.75, and no oxide of Hf or Zr could be checked. Other temperatures are nearly unchecked, and the cold values can be much lower still, as Si₃N₄'s was at 100 K.", "at_300_k_w_per_m_k": 0.642, "along_x_y_and_z_at_300_k_w_per_m_k": [0.655, 0.757, 0.514], "by_temperature_w_per_m_k": {"100 K": 0.333, "150 K": 0.45, "200 K": 0.533, "250 K": 0.595, "300 K": 0.642, "400 K": 0.708, "500 K": 0.75, "600 K": 0.778}}, "dielectric_response": {"method": "Perturbation theory in r²SCAN+rVV10 by our DFT code, on a shifted 2×2×2 mesh, with the ions' part from the harmonic modes at Γ. One soft mode can dominate that part in a cell.", "known_error": "These weren't themselves checked against measurements. In 356 oxide cells both constants were a median 2% above those of a method in VASP, whose static constant erred by about 25% against measured oxides. That one was 1.6 to 1.8 times too high for five of nine films with much La or Zr, and only 0.4 to 0.6 of the four highest measured constants, those of Nb₂O₅, SrTa₂O₆, LaLuO₃ and a bismuth borate.", "electronic_dielectric_constant": 2.41, "static_dielectric_constant": 6.09, "mean_born_charges_e": {"Ba": 2.58, "O": -1.68, "P": 3.31, "Si": 3.18}}, "run_times": ["r²SCAN+rVV10 relaxation, perturbation theory with a field and Allen–Feldman sums in our DFT code (99 atoms): 533 s on 16 vCPUs (AMD EPYC)."]}